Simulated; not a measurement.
{"formula": "ZnC6H2O4N2·2H2O", "space_group": "P-1", "property": "effective masses", "method": {"name": "r²SCAN+rVV10 without spin–orbit coupling or phonons, as the bare bands' conductivity masses, averaged over each edge's carriers at 300 K", "program": "The DFT code and BoltzTraP2 26.3.1", "known_error": "In our tests against HSE06 with spin–orbit coupling, r²SCAN's mean masses were 8% off for the electrons of 12 semiconductors and 13% off for the holes of nine, which were mostly too light."}, "notes": ["A carrier's mass is the harmonic mean over directions.", "The distance to the next band is the least at one k-point, among the states within 0.1 eV of the edge.", "Coordinates of k are in the reciprocal axes of the conventional cell.", "The remaining notes are on the crystal's structure and ground state.", "The gap in r²SCAN+rVV10 is typically 20 to 30% too narrow, by our tests."], "values": {"electron_mass_mₑ": 1.9, "electron_masses_by_direction_mₑ": {"at 18° from [1−1−1]": 1.2, "at 19° from [111]": 2.8, "at 19° from [01−1]": 3.2}, "electron_density_of_states_mass_mₑ": 2.0, "effective_density_of_conduction_states_at_300_K_per_cm3": 7e+19, "conduction_bottom_at": "zone-boundary point k = (0.5, −0.5, 0)", "distance_to_the_next_conduction_band_eV": 1.17, "hole_mass_mₑ": 2.2, "hole_masses_by_direction_mₑ": {"at 3° from c": 0.95, "at 13° from b": 5.2, "normal to the bc plane": 9.5}, "hole_density_of_states_mass_mₑ": 3.3, "effective_density_of_valence_states_at_300_K_per_cm3": 1.5e+20, "valence_top_at": "Γ", "distance_to_the_next_valence_band_eV": 0.21}, "structure": {"cell": {"a": 4.973, "b": 6.392, "c": 7.007, "alpha": 100.38, "beta": 102.99, "gamma": 112.57}, "sites": [["Zn", "1a", 0, 0, 0], ["C", "2i", 0.0938, 0.8758, 0.3796], ["C", "2i", 0.1058, 0.8575, 0.576], ["C", "2i", 0.2151, 0.7454, 0.247], ["O", "2i", 0.1916, 0.7724, 0.0697], ["O", "2i", 0.3351, 0.6288, 0.3233], ["O", "2i", 0.4365, 0.287, 0.1323], ["N", "2i", 0.0132, 0.9832, 0.695], ["H", "2i", 0.1978, 0.7459, 0.6371], ["H", "2i", 0.4274, 0.436, 0.1912], ["H", "2i", 0.4182, 0.6934, 0.9452]], "relaxed_in": "r²SCAN+rVV10", "starting_structure": "a measured one from the Crystallography Open Database"}, "ground_state": {"method": "r²SCAN+rVV10", "program": "dft", "energy_above_hull_meV_per_atom": 150, "magnetic_order": "none"}, "notes_on_the_results": {"notes": ["The remaining notes are on the crystal's structure and ground state.", "Its volume ends 6% smaller than in the measured structure from which it began. The calculation leaves out thermal and zero-point expansion."]}, "run_times": {"this_property": ["r²SCAN+rVV10 single point with band energies, 5 runs (21 atoms, 60 k-points): from 10 s (bands at 265 k-points) to 13 s (bands at 320 k-points) on 16 vCPUs (AMD EPYC), summing to 57 s.", "BoltzTraP2, band interpolation and Boltzmann transport (21 atoms, 3 bands, 690 irreducible k-points): 12 s on 4 vCPUs (Intel Xeon).", "Together these used 16 vCPU-minutes."]}}